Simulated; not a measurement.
{"formula": "Pt2O3F2", "space_group": "P-1", "property": "orbital make-up of the electronic states", "method": {"name": "r²SCAN, with Löwdin's projections of the states", "program": "our DFT code", "known_error": "In our tests on 61 crystals, our DFT code and VASP agreed within 0.05 eV on a centre and 1 point on a share nine times in ten, but another choice of orbitals often changes a share by 10 to 60% of itself, and typically moves a centre by 0.1 eV, or by 0.3 for an early metal's d and 0.7 for a metal's p."}, "notes": ["Our DFT code projects the states on free atoms' orbitals, made orthogonal by Löwdin's method, and our own script averages over energy, so counts and shares are approximate.", "A shell's centre is the mean energy of the middle 80% of its filled states, over all its element's atoms, and its marks are the means around their 10% and 90% points. Its count includes its share of the bonds, so a formally empty shell has one too.", "What a shell has below the lowest energy that is counted, as in the 2s bands of N, O and F, is left out, so its count can be short.", "Energies are from the Fermi level, and states are counted down to −12 eV. A shell may have gaps between its marks, so its centre is a mean and needn't be a level. Weight in a distant band can pull a mark far out, and the centre too.", "Densities of states are of both spins, and are converged to about 5%, except beside narrow peaks and in dips. Those at the Fermi level are averaged over about 0.1 eV, so beside a steep edge they take in its tail.", "The rest of the states lies in shells that aren't named, such as most elements' outer s, or in no orbital, as between the atoms. Most metals' empty p shells aren't projected on, so their neighbours' counts and shares take in part of that weight.", "These states are calculated without spin–orbit coupling, which would split Pt 5d.", "The remaining notes are on the crystal's structure and ground state.", "Without a U, r²SCAN can turn an insulating oxide or halide with moments into a metal.", "r²SCAN can give a metal moments that are too large, or that the real one lacks, and can choose the wrong order."], "caution": "The crystal's structure or ground state is in some doubt; see the notes after the results.", "structure": {"cell": {"a": 4.627, "b": 5.489, "c": 6.726, "alpha": 79.12, "beta": 70.67, "gamma": 89.03}, "sites": [["Pt", "2i", 0.091, 0.2189, 0.3027], ["Pt", "2i", 0.3935, 0.3028, 0.7019], ["O", "2i", 0.0004, 0.5542, 0.1948], ["O", "2i", 0.1938, 0.8607, 0.3996], ["O", "2i", 0.4084, 0.3565, 0.3987], ["F", "2i", 0.189, 0.9527, 0.8068], ["F", "2i", 0.4188, 0.2537, 0.0019]], "relaxed_in": "r²SCAN", "starting_structure": "a calculated one from the Open Quantum Materials Database"}, "values": {"filled_shells": {"Pt 5d": {"electrons_per_atom": 7.6, "centre_eV": -4.72, "lower_mark_eV": -8.4, "upper_mark_eV": -1.6}, "O 2p": {"electrons_per_atom": 4.8, "centre_eV": -4.79, "lower_mark_eV": -8.4, "upper_mark_eV": -1.1}, "F 2p": {"electrons_per_atom": 5.5, "centre_eV": -5.98, "lower_mark_eV": -8.6, "upper_mark_eV": -3.3}}, "states_at_the_fermi_level_per_eV_per_atom": 0.3, "mean_states_per_eV_per_atom_in_ranges_from_the_fermi_level": {"−1.5 to 0 eV": 0.32, "−0.3 to 0 eV": 0.3, "0 to 0.3 eV": 0.29, "0 to 1.5 eV": 0.32}, "shares_at_the_fermi_level_percent": {"Pt 5d": 45, "O 2p": 41, "F 2p": 6, "the rest": 7}, "states_at_the_fermi_level_per_eV_per_atom_of_its_element": {"Pt 5d": 0.48, "O 2p": 0.29, "F 2p": 0.068}}, "ground_state": {"method": "r²SCAN", "program": "our DFT code", "energy_above_hull_meV_per_atom": 79, "magnetic_order": "ferromagnetic", "kind_of_order_is_decided_in_this_method": false}, "notes_on_the_results": {"notes": ["Within 1.5 eV of the Fermi level the density of states, per eV and atom and averaged over about 0.1 eV, is highest (0.77) at the lower end of that range. Within 1.5 eV of the Fermi level it is lowest (0.072) at −1.00 eV.", "The remaining notes are on the crystal's structure and ground state.", "The magnetic order is undecided, since the lowest states are too close to rank with confidence.", "Spin–orbit coupling takes the ground state's density of states at the Fermi level from 0.30 to 0.16 per eV per atom.", "The moments vanish in a run with spin–orbit coupling, so the magnetic order that is given may exist only without it."]}, "run_times": {"this_property": ["Our DFT code, r²SCAN single point with density of states (14 atoms, 336 k-points, 1,980-point k-mesh for the density of states, spin-polarised): 2.8 min on 16 vCPUs (AMD EPYC)."]}}